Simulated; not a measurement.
{"formula": "Nd2HgO4", "space_group": "C2/m", "property": "Seebeck coefficient against doping and temperature", "of": {"carriers": "holes"}, "method": {"name": "Boltzmann equation at a constant relaxation time, on HSE06's bands without spin–orbit coupling, as our own script fitted them to its levels and r²SCAN's", "program": "Our DFT code and BoltzTraP2 26.3.1", "known_error": "In our only tests with gaps over 1 eV in r²SCAN, on three oxides and TiCoSb, whose gaps reach 2.2 eV, it fell short of all 14 measured coefficients, typically by a third. Those tests were with spin–orbit coupling."}, "notes": ["BoltzTraP2 interpolated the bands from 125 k-points that symmetry leaves distinct, and misses further points near the edges by about 2 meV.", "Each mass is that of one parabolic band with as many holes and the same conductivity or Seebeck coefficient.", "The values without an axis are for grains of all orientations side by side. In so low a symmetry the axes are the conductivity's principal ones, which are found anew at each doping and temperature.", "While one sign of carrier conducts, the coefficient depends on how the relaxation time changes with energy, and not on its length. The second set of values has scattering in proportion to the density of states, which in doped crystals missed measurements by more, nearly always falling short, and sometimes had the wrong sign.", "Doping only moves the Fermi level in the static crystal's bands, which is crude at 10²¹ per cm³. Phonon drag and polarons are left out, and whether the crystal can be so doped or so heated isn't calculated.", "The remaining notes are on the crystal's structure and ground state.", "Nd is calculated as trivalent, with its 4f electrons held in the core, so their moment and levels are left out. Its PAW file is pslibrary's, regenerated with an added f projector that was set by agreement with VASP.", "The gap in r²SCAN is usually too narrow, but the 4f levels that are left out, above all Pr's and Tb's, can really lie inside a wide gap, and make the real one narrower still.", "The ground state's values with spin–orbit coupling are our DFT code's without it, plus the changes that VASP finds in r²SCAN, since our DFT code can't add it with our PAW files that hold 4f electrons in the core."], "caution": "Some of these results are doubtful; see the notes after them.", "structure": {"cell": {"a": 13.905, "b": 3.819, "c": 10.279, "beta": 121.03}, "sites": [["Nd", "4i", 0.1198, 0, 0.4588], ["Nd", "4i", 0.3406, 0, 0.2007], ["Hg", "4i", 0.3852, 0, 0.8388], ["O", "4i", 0.0805, 0, 0.6541], ["O", "4i", 0.2706, 0, 0.3883], ["O", "4i", 0.2974, 0, 0.9417], ["O", "4i", 0.4632, 0, 0.7231]], "relaxed_in": "r²SCAN", "starting_structure": "a calculated one from the Materials Project"}, "values": {"net_doping_per_cm3": [1e+18, 1e+19, 1e+20, 1e+21], "seebeck_coefficient_microvolt_per_K": {"300 K": [720, 522, 327, 145], "600 K": [788, 589, 391, 194], "900 K": [828, 630, 431, 234]}, "seebeck_coefficient_with_scattering_by_density_of_states_microvolt_per_K": {"300 K": [638, 440, 246, 86], "600 K": [742, 544, 347, 159], "900 K": [793, 595, 397, 203]}, "seebeck_coefficient_by_axis_microvolt_per_K": {"best conducting": {"300 K": [718, 520, 324, 145], "600 K": [784, 585, 387, 189], "900 K": [821, 623, 425, 227]}, "second": {"300 K": [752, 554, 356, 161], "600 K": [801, 603, 404, 204], "900 K": [836, 637, 439, 241]}, "third": {"300 K": [688, 490, 295, 119], "600 K": [775, 577, 379, 187], "900 K": [833, 634, 436, 244]}}, "conductivity_over_relaxation_time_1e18_per_ohm_m_s": {"300 K": [0.0083, 0.083, 0.81, 6.9], "600 K": [0.0053, 0.053, 0.52, 4.7], "900 K": [0.0039, 0.039, 0.38, 3.6]}, "conductivity_over_relaxation_time_by_axis_1e18_per_ohm_m_s": {"best conducting": {"300 K": [0.013, 0.13, 1.3, 11], "600 K": [0.008, 0.08, 0.79, 7.1], "900 K": [0.0057, 0.057, 0.57, 5.2]}, "second": {"300 K": [0.0066, 0.066, 0.67, 6.6], "600 K": [0.005, 0.05, 0.5, 4.7], "900 K": [0.0038, 0.038, 0.38, 3.6]}, "third": {"300 K": [0.0053, 0.053, 0.51, 3.7], "600 K": [0.0028, 0.028, 0.28, 2.4], "900 K": [0.002, 0.02, 0.2, 1.8]}}, "fermi_level_below_the_valence_band_top_eV": {"300 K": [-0.15, -0.09, -0.03, 0.04], "600 K": [-0.37, -0.25, -0.13, 0.0], "900 K": [-0.61, -0.43, -0.25, -0.06]}, "conductivity_mass_in_electron_masses": {"300 K": [3.4, 3.4, 3.5, 4.1], "600 K": [5.3, 5.3, 5.4, 6.0], "900 K": [7.3, 7.3, 7.4, 7.9]}, "seebeck_mass_in_electron_masses": {"300 K": [5.8, 5.8, 5.9, 5.8], "600 K": [4.9, 4.9, 4.9, 4.6], "900 K": [4.4, 4.4, 4.4, 4.3]}, "highest_power_factor_over_relaxation_time_1e10_W_per_m_K2_s": {"300 K": 15, "600 K": 18, "900 K": 20}, "doping_at_that_power_factor_per_cm3": {"300 K": 7e+20, "600 K": 1e+21, "900 K": 1e+21}, "seebeck_coefficient_at_that_power_factor_microvolt_per_K": {"300 K": 168, "600 K": 194, "900 K": 234}, "gap_of_these_bands_eV": 3.76}, "ground_state": {"method": "r²SCAN", "program": "our DFT code", "energy_above_hull_meV_per_atom": 0, "magnetic_order_without_4f_moments": "none"}, "notes_on_the_results": {"notes": ["The bands are r²SCAN's, corrected by a fit to HSE06's own levels at 60 k-points. Near the edges the fit misses a point that is left out of it by about 7 meV, on average.", "The bands have a gap of 3.76 eV, against a gap of 2.79 eV in r²SCAN. The 4f electrons of Nd are held in the core. That leaves out their moments, which would scatter the carriers, and their levels, which may lie in the gap and trap them.", "Within 0.3 eV of their top, the valence bands have maxima at a point near k = (0.99, 0.34, 0) (2 valleys), at the zone-boundary point k = (1, 0, −0.5) (one valley, 0.07 eV lower), at a point near k = (0.43, 0.09, 0.13) (4 valleys, 0.20 eV lower), at a point near k = (0.48, 0.39, −0.27) (4 valleys, 0.20 eV lower) and further off at other points. Here k is in the reciprocal axes of the conventional cell. Valleys with a barrier of under 15 meV between them count as one.", "These bands leave out spin–orbit coupling, which our DFT code can't give with the PAW files that we made to hold 4f in the core. It would change the coefficient wherever it splits or moves a band's edge. In VASP's r²SCAN, the bands have a gap of 2.78 eV with it, and a gap of 2.78 eV without.", "The highest power factor is sought among the dopings of 10¹⁷ to 10²¹ per cm³ that give the coefficient the carriers' own sign, and leave the Fermi level within 0.5 eV of the gap. At 600 and 900 K it is still rising at one of those limits."]}, "run_times": {"this_property": ["Our DFT code, r²SCAN single point with band energies, 3 runs (14 atoms, 48 k-points): from 17 s (bands at 12 k-points) to 25 s (bands at 53 k-points) on 4 vCPUs (Intel Xeon), summing to 64 s.", "Our DFT code, r²SCAN single point with band energies (14 atoms, 48 k-points, bands at 87 k-points): 8 s on 16 vCPUs (Intel Xeon).", "Gaussian-process model of a hybrid's correction to the bands, 3 runs: 1 to 2 s each on 4 vCPUs (AMD EPYC), summing to 5 s.", "Our DFT code, HSE06 single point with band energies, 2 runs (14 atoms, 24 k-points, light settings): 4.5 min (bands at 28 k-points) and 5.7 min (bands at 20 k-points) on 16 vCPUs (Intel Xeon).", "BoltzTraP2, band interpolation and Boltzmann transport (14 atoms, 11 bands, 125 irreducible k-points): 5 s on 4 vCPUs (AMD EPYC).", "BoltzTraP2, band interpolation and search for valleys (14 atoms, 11 bands, 125 irreducible k-points): 3 s on 4 vCPUs (AMD EPYC).", "Together these used 2.8 vCPU-hours."]}}